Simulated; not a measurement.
{"formula": "ZrNbCo", "space_group": "Fddd", "property": "Bader charges", "method": {"name": "r²SCAN, with Bader's analysis of the density", "program": "our DFT code", "known_error": "In our tests on over 100 crystals, our DFT code's and VASP's mean charges of an element differed by 0.01 e in the median, and by about 0.3 e at most, in perchlorates, where our DFT code's match a calculation with all the electrons."}, "notes": ["A Bader charge is not an oxidation state: in a salt it's usually smaller, and in an alloy it also counts how the atoms share the space.", "Our own script averages the atoms' charges, and gives any maximum of the density on a bond between two like atoms of a non-metal or metalloid to those atoms.", "Electrons between the atoms, as in an electride, count as an atom's unless the density has a maximum there.", "The remaining notes are on the crystal's structure and ground state.", "r²SCAN puts the magnetic metals Cr, Fe and Co too low in energy beside many of their compounds, so one that has been made can seem unstable, most of all where that element is among its competing phases."], "structure": {"origin_choice": 2, "cell": {"a": 4.96, "b": 8.957, "c": 17.947}, "sites": [["Zr", "16f", 0.125, 0.2911, 0.125], ["Nb", "16g", 0.125, 0.125, 0.5442], ["Co", "16g", 0.125, 0.125, 0.0006]], "relaxed_in": "r²SCAN", "starting_structure": "a calculated one from the Alexandria database"}, "values": {"mean_charges_e": {"Zr": 1.02, "Nb": 0.34, "Co": -1.36}, "mean_basin_volumes_Å3": {"Zr": 15.6, "Nb": 18.1, "Co": 16.1}}, "ground_state": {"method": "r²SCAN", "program": "our DFT code", "energy_above_hull_meV_per_atom": 117, "magnetic_order": "none"}, "notes_on_the_results": {"notes": ["The remaining notes are on the crystal's structure and ground state.", "Another structure of this formula, one from Alexandria in space group Fmmm, lies 11 meV per atom below the crystal."]}, "run_times": {"this_property": ["Our DFT code, r²SCAN single point with Bader charges (12 atoms, 480 k-points): 23 s on 16 vCPUs (Intel Xeon)."]}}